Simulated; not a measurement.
{"formula": "ZnAl6", "space_group": "Cmcm", "property": "electric field gradients and quadrupole couplings", "method": {"name": "r²SCAN", "program": "dft", "known_error": "In our tests on 74 crystals, 83 quadrupole couplings of various elements lay typically 10% from the measured ones, and within 25% four times in five, though small ones can be far off."}, "notes": ["The gradients are for atoms at rest. Vzz is the tensor's principal value of largest size. A coupling is the size of eQVzz/h, for the isotope's tabulated quadrupole moment Q (Stone, IAEA, INDC(NDS)-0833, 2021). A site's number counts its element's sites in the structure's order."], "caution": "Some of these results are doubtful; see the notes after them.", "values": {"sites": {"Zn": {"Vzz_1e21_V_per_m2": 2.8, "asymmetry": 0.93, "isotope": "67Zn", "quadrupole_coupling_size_MHz": 8.25, "highest_NQR_line_MHz": 2.21}, "Al1": {"Vzz_1e21_V_per_m2": 0.92, "asymmetry": 0.15, "Vzz_axis": "at 62° to its shortest bond (to Al)", "isotope": "27Al", "quadrupole_coupling_size_MHz": 3.27, "highest_NQR_line_MHz": 0.978}, "Al2": {"Vzz_1e21_V_per_m2": -0.36, "asymmetry": 0.14, "Vzz_axis": "at 13° to its shortest bond (to Zn)", "isotope": "27Al", "quadrupole_coupling_size_MHz": 1.26, "highest_NQR_line_MHz": 0.377}, "Al3": {"Vzz_1e21_V_per_m2": -0.66, "asymmetry": 0.07, "Vzz_axis": "towards a neighbouring Zn", "isotope": "27Al", "quadrupole_coupling_size_MHz": 2.35, "highest_NQR_line_MHz": 0.705}}}, "structure": {"cell": {"a": 7.808, "b": 6.14, "c": 9.602}, "sites": [["Zn", "4c", 0, 0.0009, 0.25], ["Al", "8e", 0.1889, 0, 0], ["Al", "8f", 0, 0.356, 0.6056], ["Al", "8g", 0.1934, 0.3268, 0.25]], "relaxed_in": "r²SCAN", "starting_structure": "a calculated one from the Open Quantum Materials Database"}, "ground_state": {"method": "r²SCAN", "program": "dft", "energy_above_hull_meV_per_atom": 107, "magnetic_order": "none"}, "notes_on_the_results": {"notes": ["At Al2, a coarser mesh of k-points changes the gradient by 5%.", "By Löwdin's projections, Al1's p orbital along the axis of Vzz holds 0.69 electrons, and the two across it 0.74 each on average; Al2's p orbital along the axis of Vzz holds 0.77 electrons, and the two across it 0.70 each on average; Al3's p orbital along the axis of Vzz holds 0.82 electrons, and the two across it 0.66 each on average. These counts move charge from anions to cations, so they compare only between sites with like neighbours, and to about 0.03 electron. In our tests an imbalance of under 0.2 electron followed the gradient poorly.", "At Zn, a coarser mesh of k-points may change the gradient by up to a quarter, or by 0.04 × 10²¹ V/m² where it is small.", "Where the asymmetry is near 1, Vzz's sign and axis say little."]}, "run_times": {"this_property": ["r²SCAN single point with electric field gradients, 2 runs (14 atoms): 6 s (400 k-points) and 14 s (980 k-points) on 16 vCPUs (AMD EPYC).", "r²SCAN single point (14 atoms, 400 k-points): 7 s on 16 vCPUs (AMD EPYC).", "Together these used 7.2 vCPU-minutes."]}}